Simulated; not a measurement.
{"formula": "Sr2Cu4Ga3Al", "space_group": "P-4m2", "property": "Bader charges", "method": {"name": "r²SCAN, with Bader's analysis of the density", "program": "our DFT code", "known_error": "In our tests on over 100 crystals, our DFT code's and VASP's mean charges of an element differed by 0.01 e in the median, and by about 0.3 e at most, in perchlorates, where our DFT code's match a calculation with all the electrons."}, "notes": ["Sites are numbered by element in the order of the structure's list, and are given only where an element's atoms differ by 0.05 e or more.", "A Bader charge is not an oxidation state: in a salt it's usually smaller, and in an alloy it also counts how the atoms share the space.", "Our own script averages the atoms' charges, and gives any maximum of the density on a bond between two like atoms of a non-metal or metalloid to those atoms.", "Electrons between the atoms, as in an electride, count as an atom's unless the density has a maximum there."], "structure": {"cell": {"a": 4.268, "c": 10.324}, "sites": [["Sr", "2g", 0, 0.5, 0.2456], ["Cu", "1a", 0, 0, 0], ["Cu", "1b", 0.5, 0.5, 0], ["Cu", "2g", 0, 0.5, 0.6305], ["Ga", "1c", 0.5, 0.5, 0.5], ["Ga", "2g", 0, 0.5, 0.8817], ["Al", "1d", 0, 0, 0.5]], "relaxed_in": "r²SCAN", "starting_structure": "a calculated one from the Alexandria database"}, "values": {"mean_charges_e": {"Sr": 1.37, "Cu": -0.74, "Ga": -0.25, "Al": 0.97}, "charges_of_unlike_sites_e": {"Cu1": -0.4, "Cu2": -0.41, "Cu3": -1.07}, "mean_basin_volumes_Å3": {"Sr": 18.3, "Cu": 19.5, "Ga": 19.9, "Al": 13.7}}, "ground_state": {"method": "r²SCAN", "program": "our DFT code", "energy_above_hull_meV_per_atom": 71, "magnetic_order": "none"}, "run_times": {"this_property": ["Our DFT code, r²SCAN single point with Bader charges (10 atoms, 486 k-points): 74 s on 4 vCPUs (Intel Xeon)."]}}